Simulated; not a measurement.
{"formula": "MgGeN2", "space_group": "Pna2_1", "property": "point defect", "of": {"defect": "Al on Mg's site"}, "method": {"name": "HSE06 supercell at one k-point, with the atoms held where r²SCAN left them after a search in PBEsol, and corrected for its size", "program": "VASP 6.6.1, with our DFT code for the band gap and the permittivities, and pydefect 0.10.1 for the correction", "known_error": "Twenty donors' levels were 0.13 eV from measured ones on average, but the eight deeper than 0.1 eV were 0.3 off and the worst 1.2."}, "notes": ["Charges from +1 to −1 were calculated, in a supercell of 64 atoms whose images lie 10.0 Å apart. There, at one mean-value k-point, away from Γ, VASP relaxed eight defect structures with PBEsol, and then, with r²SCAN, the best at each charge that the defect held. A relaxation stops, often at its first step in the second functional, once it is predicted to gain under 4 meV more in the first or 8 meV in the second, and that gain is counted. One that runs out of steps may have up to 50 meV left. The size correction (after Kumagai and Oba) uses a static permittivity of 8.0 to 9.4 by axis.", "A DX centre isn't ruled out, since the search has missed that deep state of charge −1 in other such donors. Only the nearest neighbours are listed, so longer bonds may be left out.", "The remaining notes are on the crystal's structure and ground state.", "The gap in r²SCAN is typically 20 to 30% too narrow, by our tests."], "caution": "Some of these results are doubtful; see the notes after them.", "values": {"host_band_gap_eV": 4.14, "stable_charges": [1, 0], "transition_levels": [{"charges": "+1/0", "above_valence_band_eV": 4.09, "below_conduction_band_eV": 0.05, "kind": "shallow donor"}]}, "structure": {"cell": {"a": 5.497, "b": 6.606, "c": 5.171}, "sites": [["Mg", "4a", 0.0849, 0.1234, 0], ["Ge", "4a", 0.0736, 0.6258, 0.0078], ["N", "4a", 0.0598, 0.6066, 0.3673], ["N", "4a", 0.1006, 0.1439, 0.406]], "relaxed_in": "r²SCAN", "starting_structure": "a calculated one from the Materials Project"}, "ground_state": {"method": "r²SCAN", "program": "our DFT code", "energy_above_hull_meV_per_atom": 0, "magnetic_order": "none"}, "notes_on_the_results": {"notes": ["VASP then ran HSE06 on two of the defect's structures and on the perfect cell, with the atoms held. Those are the states that were stable in r²SCAN or might become so, and the hybrid hasn't tested any other charge. The valence-band top is the perfect cell's highest level, moved by r²SCAN's step from its k-point to the true top, and the gap of 4.1 eV is HSE06's by our DFT code.", "As the Fermi level rises through the gap, the defect's charge goes from +1 to 0. (+1/0) is shallow: no deeper state of its electron was found, and a hydrogen-like model with a calculated band mass of 0.26 free-electron masses binds it by roughly 0.048 eV. No negative state was found to be stable in the gap.", "Counting from the valence-band top, the study from r²SCAN's energies, in the same gap, has (+1/0) shallow, about 0.048 eV from the conduction-band bottom by a hydrogen-like model.", "At a charge of +1, it has 4 N at 1.91 to 1.95 Å, where Mg had 4 N at 2.07 to 2.11 Å.", "In HSE06 some of the charge is in a band at a charge of 0, so that state is left out.", "These further numbers aren't settled. A state at a charge of 0 isn't counted, since some of the charge is in a band. If it is counted, then by HSE06's own states, at +1 and 0, (+1/0) lies 0.56 eV inside the conduction band. The energy of so spread an electron depends on the cell. At its one k-point, the perfect crystal's lowest empty level lies 1.07 eV above the conduction-band bottom, and the electron gains up to 0.17 eV by exchange with itself.", "A shallow level's depth isn't the hybrid's own, since the model takes its mass and permittivity from the study in r²SCAN. HSE06 often makes so wide a gap too narrow, by a few tenths of an eV or, in the widest, by over 2 eV, so levels may lie further from one edge or both than is given, and one just inside the true gap may be missed.", "The remaining notes are on the crystal's structure and ground state.", "An estimate puts this formula's other structure higher. It rests on a stored DFT result in our DFT code's r²SCAN+rVV10, shifted by a fit to the scale of our DFT code's r²SCAN. Only the shift depends on a structure that a learned potential relaxed."]}, "run_times": {"this_property": ["Our DFT code, r²SCAN single point (16 atoms, 54 k-points): 16 s on 4 vCPUs (AMD EPYC).", "Our DFT code, HSE06 single point with band energies (16 atoms, 36 k-points, bands at 1 k-point): 32 s on 16 vCPUs (Intel Xeon).", "Our DFT code, r²SCAN single point with band energies (16 atoms, 108 k-points, bands at 4 k-points): 24 s on 4 vCPUs (AMD EPYC).", "Our DFT code, r²SCAN DFPT Γ-point phonons, permittivity and Born charges with their ground state (16 atoms, 54 k-points, 54-point k-mesh for the density and further k-points of its own for the field's response): 37 s on 16 vCPUs (AMD EPYC).", "pydefect, finite-size charge corrections, 15 runs: 2 to 3 s each on 4 vCPUs, summing to 33 s.", "Its runs, timed or not, include those on the perfect crystal, and the semilocal search for the defect's structures."]}}